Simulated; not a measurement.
{"material": "amorphous B₅₄Si₄₆ oxide", "family": "silicate glasses and oxynitrides", "design": {"base": "B", "second": "Si", "second_percent": 46, "third": null, "third_percent": 0, "fourth": null, "fourth_percent": 0, "nitrogen": 0}, "nominal_atomic_percent": {"B": 19.78, "O": 63.37, "Si": 16.85}, "method": "One cell of this glass, which learned potentials quenched from the melt and DFT then relaxed. One cell's values scatter about the glass's. Springs kept the hot anions from pairing. So fast a quench leaves more disorder than a real glass has, and the composition may really crystallise or unmix. VASP then calculated the cells in r²SCAN+rVV10 at one k-point, without spin. A cell counts as relaxed if no force is over 0.15 eV/Å. A learned potential proposes how the ions follow a strain or a field, and directions in which it slides are pinned. That can leave one cell's modulus a fifth too high. The moduli are Voigt's averages, an upper bound. Neighbours are counted within 1.32 times the cation's usual distance to its three nearest anions, and their means are over the cations. The mean bond length averages each kind of bond's median. The formation energy is from the elements' crystals and molecules, whose runs had their own cutoff and k-meshes, with no correction. The electrons' responses are plain r²SCAN's. The spectrum is of independent electrons on a finer mesh, with the empty bands raised by HSE06's shift. Tauc's line is fitted where α is 30,000 to 200,000 per cm, and no gap is given where it ends well below the cells' lowest transitions. The index is at 633 nm, from ε∞ in a finite field, with that spectrum's dispersion.", "check_against_measurements": {"summary": "Against measurements on dense films and bulk glasses of oxides and oxynitrides, this method's mean error, and its root-mean-square error in a change, were: density 1% low and 5% (45 cases); Young's modulus 18% low and 21% (29 cases); index 1% high and 3% (34 cases); dielectric constant κ 3% low and 37% (76 cases); Tauc gap 13% low and 23% (31 cases, and 1 with no value). Over amorphous materials of all sorts, they were 1% high and 2% for 50 bond lengths, and 1% high and 13% for 53 coordination numbers. No formation energy or thermal conductivity was compared.", "properties": {"density": {"bar": "met", "least_change_taken_as_resolved": "12%"}, "Young's modulus": {"bar": "missed, with an error in a change of 21% (23% among films), against a bar of 11% and 64% for predicting no change", "least_change_taken_as_resolved": "26%"}, "refractive index": {"bar": "missed, with an error in a change of 4.1% among films, against a bar of 3.5% and 19% for predicting no change", "least_change_taken_as_resolved": "7%"}, "dielectric constant κ": {"bar": "missed, with an error in a change of 37% (45% among films), against a bar of 15% and 90% for predicting no change", "least_change_taken_as_resolved": "57%"}, "Tauc gap": {"bar": "missed, with an error in a change of 23%, against a bar of 9% and 39% for predicting no change", "least_change_taken_as_resolved": "26%"}, "mean bond length": {"bar": "missed, with an error in a change of 2.7% among films, against a bar of 2% and 22% for predicting no change", "least_change_taken_as_resolved": "4%"}, "mean coordination number": {"bar": "missed, with an error in a change of 13% (15% among films), against a bar of 10% and 69% for predicting no change", "least_change_taken_as_resolved": "17%"}}}, "atoms_in_the_cell": {"B": 20, "O": 64, "Si": 17}, "density_g_per_cm3": 2.002, "youngs_modulus_gpa": 35.047, "mean_coordination": 3.459, "mean_bond_length_angstrom": 1.5, "formation_energy_ev_per_atom": -2.752, "static_dielectric_constant": 3.508, "refractive_index": 1.453, "tauc_gap_ev": 8.308, "bulk_modulus_gpa": 29.269, "shear_modulus_gpa": 13.475, "electronic_dielectric_constant": 2.091, "hse06_gap_between_levels_at_gamma_ev": 7.6, "failures": [], "structure_from_the_learned_potential": {"cubic_cell_side_angstrom": 11.159, "positions_angstrom": {"B": [[6.097, 7.063, 1.965], [5.423, 9.846, 4.076], [0.017, 9.489, 4.706], [11.022, 5.123, 7.072], [5.878, 2.527, 5.543], [10.485, 7.81, 10.936], [8.143, 2.243, 5.988], [4.01, 9.449, 5.996], [8.434, 1.478, 1.123], [7.203, 8.369, 3.449], [8.232, 7.22, 10.269], [10.57, 9.997, 8.443], [1.303, 4.093, 5.211], [6.9, 5.073, 10.614], [3.517, 0.358, 6.978], [3.639, 1.776, 8.795], [6.862, 8.796, 0.345], [3.903, 7.089, 5.291], [7.902, 6.359, 6.029], [3.036, 6.159, 10.46]], "O": [[8.065, 5.581, 4.921], [2.563, 5.641, 1.959], [6.914, 10.072, 0.835], [0.934, 4.834, 6.285], [8.062, 9.391, 3.132], [5.163, 2.833, 1.433], [5.989, 7.867, 0.869], [3.113, 2.057, 2.988], [9.949, 8.885, 7.969], [10.284, 4.117, 7.636], [5.858, 10.774, 3.176], [0.168, 10.786, 5.131], [2.368, 3.251, 5.337], [0.296, 4.521, 1.412], [4.73, 2.12, 4.963], [4.053, 10.269, 7.086], [4.764, 6.096, 5.6], [0.511, 8.132, 10.336], [5.054, 6.305, 2.333], [2.704, 0.93, 9.313], [0.036, 9.25, 3.366], [0.453, 10.582, 7.765], [2.354, 0.516, 6.288], [10.418, 2.014, 9.209], [2.61, 3.308, 0.754], [8.744, 3.067, 5.069], [4.025, 2.885, 9.472], [7.459, 6.136, 10.016], [7.759, 2.612, 0.838], [6.985, 3.772, 3.156], [1.838, 5.487, 10.645], [10.14, 10.561, 9.61], [0.136, 1.811, 6.69], [0.777, 0.817, 11.046], [0.719, 4.253, 3.991], [3.736, 8.136, 6.151], [6.959, 6.061, 6.97], [9.423, 1.031, 0.332], [4.285, 10.033, 4.775], [10.715, 6.424, 7.323], [8.085, 0.778, 2.261], [4.026, 4.378, 3.698], [2.412, 9.935, 10.769], [7.229, 7.187, 2.772], [6.921, 1.669, 5.714], [11.039, 8.451, 5.591], [8.747, 1.982, 7.175], [6.828, 4.947, 0.817], [8.651, 7.49, 6.17], [4.694, 4.868, 7.856], [4.18, 5.446, 10.296], [3.212, 6.954, 4.119], [3.089, 7.505, 10.549], [6.109, 8.647, 4.257], [6.083, 3.827, 5.927], [1.619, 8.253, 1.54], [0.004, 6.621, 3.042], [4.138, 1.441, 7.578], [9.577, 7.095, 10.22], [6.323, 4.102, 9.825], [3.409, 0.888, 0.686], [10.237, 8.114, 1.099], [7.699, 8.464, 10.498], [9.453, 4.538, 3.007]], "Si": [[5.628, 5.208, 6.606], [8.263, 4.239, 4.05], [10.208, 2.496, 7.685], [2.308, 0.371, 10.777], [3.718, 5.818, 3.053], [3.535, 2.946, 4.263], [0.768, 0.334, 6.464], [10.488, 0.832, 10.314], [4.793, 4.292, 9.349], [3.627, 2.275, 1.471], [1.812, 4.683, 0.894], [0.187, 8.052, 2.301], [10.977, 5.02, 2.886], [1.905, 8.463, 11.111], [10.122, 7.817, 6.764], [7.251, 10.576, 2.344], [6.634, 3.512, 1.588]]}}, "structure_relaxed_by_dft": {"cubic_cell_side_angstrom": 11.252, "positions_angstrom": {"B": [[5.946, 6.743, 1.724], [5.964, 10.01, 3.991], [11.072, 9.607, 4.686], [11.202, 5.341, 7.138], [5.864, 2.707, 5.715], [10.645, 7.719, 10.996], [8.135, 2.453, 6.244], [4.364, 9.911, 5.851], [8.638, 1.235, 1.005], [7.175, 8.092, 3.252], [8.508, 6.866, 10.263], [10.642, 10.257, 8.475], [1.283, 4.242, 5.331], [7.06, 4.776, 10.734], [3.337, 0.582, 6.867], [3.452, 1.843, 8.914], [6.944, 8.401, 0.062], [4.165, 7.423, 5.236], [7.921, 6.489, 6.193], [3.012, 6.261, 10.713]], "O": [[8.057, 5.795, 5.012], [2.35, 5.598, 2.382], [6.833, 9.691, 0.532], [1.052, 5.076, 6.384], [8.143, 8.821, 2.611], [5.174, 2.834, 1.569], [6.149, 7.41, 0.567], [3.125, 2.204, 3.139], [10.081, 9.07, 8.107], [10.444, 4.298, 7.611], [6.464, 10.758, 2.954], [11.214, 10.932, 5.043], [2.363, 3.416, 5.407], [0.216, 4.49, 1.592], [4.734, 2.236, 5.14], [4.118, 10.728, 6.92], [4.707, 6.382, 5.902], [0.549, 8.23, 10.473], [4.812, 6.008, 1.844], [2.81, 0.811, 9.53], [11.043, 9.284, 3.356], [0.33, 10.869, 7.681], [2.208, 0.537, 6.088], [10.831, 2.174, 9.125], [2.648, 3.44, 0.903], [8.686, 3.269, 5.289], [3.841, 2.954, 9.599], [7.834, 5.697, 10.122], [7.667, 2.06, 1.47], [6.962, 3.826, 3.319], [1.813, 5.645, 11.055], [10.269, 10.868, 9.648], [0.024, 1.951, 6.514], [0.781, 0.939, 11.163], [0.498, 4.284, 4.219], [3.992, 8.612, 5.882], [6.97, 6.15, 7.117], [9.486, 1.611, 0.015], [5.004, 10.505, 4.788], [10.89, 6.634, 7.422], [8.737, 11.224, 1.548], [4.156, 4.519, 3.901], [2.351, 10.058, 11.126], [6.781, 6.86, 2.818], [6.895, 1.883, 6.06], [10.973, 8.625, 5.636], [8.834, 2.192, 7.386], [7.135, 4.566, 0.835], [8.697, 7.583, 6.428], [4.721, 4.856, 7.966], [4.078, 5.528, 10.33], [3.697, 7.2, 3.963], [3.102, 7.613, 10.832], [6.404, 8.706, 4.218], [6.045, 4.051, 5.927], [1.517, 8.263, 1.67], [11.122, 6.648, 3.158], [3.666, 1.714, 7.583], [9.867, 6.889, 10.243], [6.188, 4.016, 9.998], [3.345, 0.967, 0.853], [10.292, 7.972, 1.057], [7.878, 8.091, 10.383], [9.398, 4.613, 3.139]], "Si": [[5.598, 5.366, 6.737], [8.211, 4.389, 4.207], [10.37, 2.677, 7.662], [2.307, 0.399, 11.007], [3.777, 5.843, 3.071], [3.574, 3.092, 4.406], [0.619, 0.445, 6.32], [10.664, 1.066, 10.298], [4.693, 4.317, 9.474], [3.622, 2.357, 1.608], [1.745, 4.742, 1.141], [0.043, 8.043, 2.348], [10.942, 5.037, 3.041], [1.882, 8.553, 0.107], [10.188, 7.988, 6.9], [7.569, 10.182, 1.893], [6.71, 3.312, 1.794]]}}, "run_times": ["melt and quench on the learned potential PET-MAD-S 1.6 (with VASP's single points, to correct its pressure), 4 runs (101 atoms): 3,390 to 6,056 s each on 4 vCPUs (Intel Xeon).", "r²SCAN+rVV10 relaxation in VASP, 6 runs (101 atoms): 300 to 883 s each on 16 vCPUs (AMD EPYC, Intel Xeon).", "r²SCAN response to a field in VASP, 4 runs (101 atoms): 978 to 1,781 s each on 16 vCPUs (AMD EPYC).", "r²SCAN response to a field in VASP (again, by damped steps, as the Born charges had missed their sum rule), 3 runs (101 atoms): 947 to 2,632 s each on 16 vCPUs (AMD EPYC, Intel Xeon).", "r²SCAN+rVV10 force constants in VASP, 4 runs (101 atoms): 482 to 692 s each on 16 vCPUs (AMD EPYC).", "r²SCAN+rVV10 elastic constants in VASP, 6 runs (101 atoms): 639 to 1,399 s each on 16 vCPUs (AMD EPYC, Intel Xeon).", "HSE06 levels in VASP, 4 runs (101 atoms): 107 to 154 s each on 16 vCPUs (AMD EPYC, Intel Xeon).", "r²SCAN optical spectrum in VASP, 4 runs (101 atoms): 340 to 765 s each on 16 vCPUs (AMD EPYC, Intel Xeon).", "melt and quench on the learned potential PET-MAD-S 1.6, 2 runs (101 atoms): 5,124 to 10,803 s each on 4 vCPUs (AMD EPYC)."]}